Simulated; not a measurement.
{"formula": "Li2SrNpCl8", "space_group": "P2/m", "property": "effective masses", "method": {"name": "r²SCAN+rVV10 without spin–orbit coupling or phonons, as the bare bands' conductivity masses, averaged over each edge's carriers at 300 K", "program": "The DFT code and BoltzTraP2 26.3.1"}, "notes": ["A carrier's mass is the harmonic mean over directions.", "The distance to the next band is the least at one k-point, among the states within 0.1 eV of the edge.", "A density-of-states mass is that of one band with both spins which would hold as many carriers.", "The moments are held in their order, which a real crystal may have lost at 300 K. Another order, even of nearly the same energy, can halve or double a heavy mass.", "Values are capped at 50 mₑ. A heavier mass is only rough, and the interpolation's noise can make it far too light.", "In reality an actinide's 5f bands are much changed by spin–orbit coupling and by correlation, which are left out, so the figures for any edge that is made of them are only a rough guide.", "Coordinates of k are in the reciprocal axes of the conventional cell.", "The remaining notes are on the crystal's structure and ground state.", "A partly filled 5f shell has several states in r²SCAN, and a calculation can end in one that is up to 0.1 eV per atom above the lowest, with another gap and another ranking of the magnetic orders.", "The ground state's moments on neptunium are the spins alone, without the orbital moments that spin–orbit coupling brings. The real moments on neptunium, and their order, may be quite different, or they may vanish.", "r²SCAN puts the filled 5f levels of neptunium too high and the empty ones too low, so the real gap may be much wider than r²SCAN's, as it was by 1.5 to 2 eV in our tests of three dioxides.", "With spin–orbit coupling a gap in r²SCAN+rVV10 is usually too narrow, so it needn't be nearer the real one than the gap without.", "r²SCAN+rVV10 can choose the wrong magnetic order, or give one to a crystal that really has none."], "caution": "Some of these results are doubtful; see the notes after them.", "values": {"electron_mass_mₑ": 21, "electron_masses_by_direction_mₑ": {"along b": 14, "at 7° from [10−1]": 17, "at 8° from [101]": "over 50"}, "electron_density_of_states_mass_mₑ": 8.7, "effective_density_of_conduction_states_at_300_K_per_cm3": 6.4e+20, "conduction_bottom_at": "zone-boundary point k = (0.5, 0.5, −0.5)", "distance_to_the_next_conduction_band_of_its_spin_eV": 0.0, "distance_to_the_conduction_bottom_of_the_other_spin_eV": 0.54, "hole_mass_mₑ": 12, "hole_masses_by_direction_mₑ": {"normal to the bc plane": 6.3, "along c": 15, "along b": 30}, "hole_density_of_states_mass_mₑ": 7.0, "effective_density_of_valence_states_at_300_K_per_cm3": 4.6e+20, "valence_top_at": "zone-boundary point k = (0.5, 0, −0.5)", "distance_to_the_next_valence_band_of_its_spin_eV": 0.0, "distance_to_the_valence_top_of_the_other_spin_eV": 0.58}, "structure": {"cell": {"a": 6.049, "b": 8.504, "c": 6.15, "beta": 92.91}, "sites": [["Li", "2i", 0, 0.2005, 0], ["Sr", "1g", 0.5, 0, 0.5], ["Np", "1h", 0.5, 0.5, 0.5], ["Cl", "2m", 0.2143, 0, 0.843], ["Cl", "2n", 0.2417, 0.5, 0.8163], ["Cl", "4o", 0.2573, 0.2717, 0.319]], "relaxed_in": "r²SCAN+rVV10", "starting_structure": "a calculated one from the Alexandria database"}, "ground_state": {"method": "r²SCAN+rVV10", "program": "dft", "energy_above_hull_meV_per_atom": 60, "magnetic_order": "ferromagnetic", "kind_of_order_is_decided_in_this_method": false}, "notes_on_the_results": {"notes": ["Electrons, whose edge lies at the zone-boundary point k = (0.5, 0.5, −0.5): 13.9 mₑ along b, 17.4 at 7° from [10−1] and 65 at 8° from [101], with a harmonic mean of 20.7. Their density-of-states mass, that of one band with both spins which would hold as many carriers as all their valleys do, is 8.69 mₑ. At the edge's own wavevector, the next band of its spin lies 0.13 eV higher. Among the states within 0.1 eV of the edge, that vertical distance falls to zero. The other spin's edge lies about 0.54 eV higher.", "HSE06 puts the conduction bottom at zone-boundary point k = (0, 0.5, 0.5), so the electrons' masses may differ from these.", "HSE06 puts the valence top at zone-boundary point k = (0.5, 0, 0), so the holes' masses may differ from these.", "The gap of these bands, 1.70 eV, is well under HSE06's, 3.40, so their edges may be other states than the real ones, or have other shapes.", "The remaining notes are on the crystal's structure and ground state.", "The magnetic order is undecided, since the lowest states are too close to rank with confidence."], "on_the_method": {"known_error": "We have no test on magnets or on bands as narrow as its electrons' and holes', whose masses depend strongly on the functional, and whose real carriers often hop as small polarons."}}, "run_times": {"this_property": ["r²SCAN+rVV10 single point with band energies, 4 runs (12 atoms, 126 k-points, spin-polarised): from 44 s (bands at 320 k-points) to 84 s (bands at 58 k-points) on 16 vCPUs, summing to 4.2 min.", "BoltzTraP2, band interpolation and Boltzmann transport (12 atoms, 7 bands, 315 irreducible k-points): 6 s on 4 vCPUs (AMD EPYC).", "Together these used 67 vCPU-minutes."]}}